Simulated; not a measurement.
{"formula": "Ba5Ta2O9Cl2", "space_group": "P6_3/mmc", "property": "infrared spectrum", "method": {"name": "r²SCAN, from the harmonic vibrations at Γ and the Born charges", "program": "dft", "known_error": "In our tests of r²SCAN on 200 measured infrared and Raman lines of 41 crystals, half of the frequencies were within 1.6% and nine in ten within 7%, soft ones worst, but no intensity was compared with a measurement."}, "notes": ["By symmetry, the optical modes are 7A1g + 8E1g + 10E2g, seen in Raman spectra alone; 7A2u + 9E1u, seen in infrared spectra alone; and A1u + 2A2g + 8B1g + 2B1u + B2g + 7B2u + 8E2u, seen in neither.", "Only a few kinds of bond are examined in naming a mode's motion, so it may also stretch others.", "The lines are at their harmonic, transverse frequencies, and a negative one is imaginary. Stability away from Γ wasn't calculated. Intensities are areas, averaged over directions and for a mole of the formula as it's written. A relative one has the largest as 100, and is null where symmetry forbids the line. Brackets give the direction of the field that is absorbed. Only the main shares of the kinetic energy are given.", "The values leave out spin–orbit coupling.", "The remaining notes are on the crystal's structure and ground state.", "In a wide-gap oxide of Ti, V, Nb, Ta, Mo or W, the gap in r²SCAN is typically 0 to 15% below the measured edge of absorption, by our tests."], "caution": "Some of these results are doubtful; see the notes after them.", "values": {"infrared_active_lines": 16, "strongest_line_cm-1": null, "as_calculated_for_the_unstable_structure": {"strongest_line_cm-1": 644, "its_intensity_km_per_mol": 4614, "total_intensity_km_per_mol": 12513, "highest_polar_longitudinal_frequency_cm-1": 823, "lines": [{"frequency_cm-1": -80, "symmetry": "A2g", "relative_intensity": null, "raman_active": false, "kinetic_energy": "O 100%", "motion": "turns Ta₂O₉ groups"}, {"frequency_cm-1": -80, "symmetry": "B1u", "relative_intensity": null, "raman_active": false, "kinetic_energy": "O 100%", "motion": "turns Ta₂O₉ groups"}, {"frequency_cm-1": 13, "symmetry": "E2g", "relative_intensity": null, "raman_active": true, "kinetic_energy": "Ba 57%, Ta 30%"}, {"frequency_cm-1": 41, "symmetry": "B1g", "relative_intensity": null, "raman_active": false, "kinetic_energy": "Ba 52%, Ta 34%"}, {"frequency_cm-1": 44, "symmetry": "E2u", "relative_intensity": null, "raman_active": false, "kinetic_energy": "Ba 46%, Cl 28%, Ta 18%"}, {"frequency_cm-1": 50, "symmetry": "E1g", "relative_intensity": null, "raman_active": true, "kinetic_energy": "Ba 69%, Ta 24%"}, {"frequency_cm-1": 50, "symmetry": "B2g", "relative_intensity": null, "raman_active": false, "kinetic_energy": "O 100%", "motion": "bends Ta₂O₉ groups"}, {"frequency_cm-1": 50, "symmetry": "A1u", "relative_intensity": null, "raman_active": false, "kinetic_energy": "O 100%", "motion": "bends Ta₂O₉ groups"}, {"frequency_cm-1": 59, "symmetry": "E1u (⊥ c)", "relative_intensity": 4, "raman_active": false, "kinetic_energy": "Cl 92%"}, {"frequency_cm-1": 60, "symmetry": "E2u", "relative_intensity": null, "raman_active": false, "kinetic_energy": "Cl 61%, Ba 32%"}, {"frequency_cm-1": 68, "symmetry": "E1g", "relative_intensity": null, "raman_active": true, "kinetic_energy": "Cl 51%, O 33%"}, {"frequency_cm-1": 73, "symmetry": "E2g", "relative_intensity": null, "raman_active": true, "kinetic_energy": "Cl 96%"}, {"frequency_cm-1": 75, "symmetry": "E2u", "relative_intensity": null, "raman_active": false, "kinetic_energy": "O 63%, Ba 18%", "motion": "turns Ta₂O₉ groups"}, {"frequency_cm-1": 79, "symmetry": "E1g", "relative_intensity": null, "raman_active": true, "kinetic_energy": "Cl 47%, O 33%, Ba 16%"}, {"frequency_cm-1": 82, "symmetry": "E1u (⊥ c)", "relative_intensity": 0, "raman_active": false, "kinetic_energy": "Ba 97%"}, {"frequency_cm-1": 82, "symmetry": "E2g", "relative_intensity": null, "raman_active": true, "kinetic_energy": "Ba 98%"}, {"frequency_cm-1": 91, "symmetry": "A2u (∥ c)", "relative_intensity": 0, "raman_active": false, "kinetic_energy": "Ba 88%"}, {"frequency_cm-1": 93, "symmetry": "B1g", "relative_intensity": null, "raman_active": false, "kinetic_energy": "Ba 89%"}, {"frequency_cm-1": 95, "symmetry": "E2u", "relative_intensity": null, "raman_active": false, "kinetic_energy": "Ba 88%"}, {"frequency_cm-1": 96, "symmetry": "E1g", "relative_intensity": null, "raman_active": true, "kinetic_energy": "Ba 85%"}, {"frequency_cm-1": 96, "symmetry": "B1g", "relative_intensity": null, "raman_active": false, "kinetic_energy": "Ba 75%, Ta 18%"}, {"frequency_cm-1": 102, "symmetry": "B2u", "relative_intensity": null, "raman_active": false, "kinetic_energy": "Ba 76%, Cl 20%"}, {"frequency_cm-1": 103, "symmetry": "E1u (⊥ c)", "relative_intensity": 33, "raman_active": false, "kinetic_energy": "Ba 45%, O 36%, Ta 19%"}, {"frequency_cm-1": 103, "symmetry": "E2g", "relative_intensity": null, "raman_active": true, "kinetic_energy": "Ba 46%, O 35%, Ta 18%"}, {"frequency_cm-1": 104, "symmetry": "A2u (∥ c)", "relative_intensity": 0, "raman_active": false, "kinetic_energy": "Ba 75%, Ta 23%"}, {"frequency_cm-1": 108, "symmetry": "E1u (⊥ c)", "relative_intensity": 5, "raman_active": false, "kinetic_energy": "Ba 90%"}, {"frequency_cm-1": 108, "symmetry": "E2g", "relative_intensity": null, "raman_active": true, "kinetic_energy": "Ba 89%"}, {"frequency_cm-1": 114, "symmetry": "A1g", "relative_intensity": null, "raman_active": true, "kinetic_energy": "Ba 84%"}, {"frequency_cm-1": 126, "symmetry": "B2u", "relative_intensity": null, "raman_active": false, "kinetic_energy": "Ba 89%"}, {"frequency_cm-1": 127, "symmetry": "A1g", "relative_intensity": null, "raman_active": true, "kinetic_energy": "Ba 86%"}, {"frequency_cm-1": 143, "symmetry": "A2u (∥ c)", "relative_intensity": 2, "raman_active": false, "kinetic_energy": "Ba 66%, Ta 24%"}, {"frequency_cm-1": 161, "symmetry": "B1g", "relative_intensity": null, "raman_active": false, "kinetic_energy": "Ba 70%, Ta 23%"}, {"frequency_cm-1": 165, "symmetry": "E2u", "relative_intensity": null, "raman_active": false, "kinetic_energy": "Ta 56%, O 29%", "motion": "bends Ta₂O₉ groups"}, {"frequency_cm-1": 165, "symmetry": "E1g", "relative_intensity": null, "raman_active": true, "kinetic_energy": "Ta 56%, O 29%", "motion": "bends Ta₂O₉ groups"}, {"frequency_cm-1": 173, "symmetry": "A2u (∥ c)", "relative_intensity": 11, "raman_active": false, "kinetic_energy": "Cl 85%"}, {"frequency_cm-1": 176, "symmetry": "E1u (⊥ c)", "relative_intensity": 2, "raman_active": false, "kinetic_energy": "O 92%", "motion": "bends Ta₂O₉ groups"}, {"frequency_cm-1": 176, "symmetry": "E2g", "relative_intensity": null, "raman_active": true, "kinetic_energy": "O 92%", "motion": "bends Ta₂O₉ groups"}, {"frequency_cm-1": 183, "symmetry": "B1g", "relative_intensity": null, "raman_active": false, "kinetic_energy": "Cl 87%"}, {"frequency_cm-1": 184, "symmetry": "A1g", "relative_intensity": null, "raman_active": true, "kinetic_energy": "Cl 86%"}, {"frequency_cm-1": 193, "symmetry": "A2g", "relative_intensity": null, "raman_active": false, "kinetic_energy": "O 100%", "motion": "bends Ta₂O₉ groups"}, {"frequency_cm-1": 193, "symmetry": "B1u", "relative_intensity": null, "raman_active": false, "kinetic_energy": "O 100%", "motion": "bends Ta₂O₉ groups"}, {"frequency_cm-1": 205, "symmetry": "B2u", "relative_intensity": null, "raman_active": false, "kinetic_energy": "Cl 54%, Ta 29%"}, {"frequency_cm-1": 218, "symmetry": "A1g", "relative_intensity": null, "raman_active": true, "kinetic_energy": "Ta 79%", "motion": "bends Ta₂O₉ groups"}, {"frequency_cm-1": 224, "symmetry": "B2u", "relative_intensity": null, "raman_active": false, "kinetic_energy": "Ta 51%, Cl 25%, Ba 22%"}, {"frequency_cm-1": 290, "symmetry": "E2g", "relative_intensity": null, "raman_active": true, "kinetic_energy": "O 72%, Ta 26%", "motion": "bends Ta₂O₉ groups"}, {"frequency_cm-1": 290, "symmetry": "E1u (⊥ c)", "relative_intensity": 28, "raman_active": false, "kinetic_energy": "O 72%, Ta 26%", "motion": "bends Ta₂O₉ groups"}, {"frequency_cm-1": 296, "symmetry": "E1g", "relative_intensity": null, "raman_active": true, "kinetic_energy": "O 98%", "motion": "bends Ta₂O₉ groups"}, {"frequency_cm-1": 296, "symmetry": "E2u", "relative_intensity": null, "raman_active": false, "kinetic_energy": "O 98%", "motion": "bends Ta₂O₉ groups"}, {"frequency_cm-1": 304, "symmetry": "E2g", "relative_intensity": null, "raman_active": true, "kinetic_energy": "O 91%"}, {"frequency_cm-1": 304, "symmetry": "E1u (⊥ c)", "relative_intensity": 28, "raman_active": false, "kinetic_energy": "O 91%"}, {"frequency_cm-1": 345, "symmetry": "A2u (∥ c)", "relative_intensity": 11, "raman_active": false, "kinetic_energy": "O 91%", "motion": "bends Ta₂O₉ groups"}, {"frequency_cm-1": 371, "symmetry": "B1g", "relative_intensity": null, "raman_active": false, "kinetic_energy": "O 94%", "motion": "bends Ta₂O₉ groups"}, {"frequency_cm-1": 382, "symmetry": "A1g", "relative_intensity": null, "raman_active": true, "kinetic_energy": "O 91%", "motion": "bends Ta₂O₉ groups"}, {"frequency_cm-1": 382, "symmetry": "B2u", "relative_intensity": null, "raman_active": false, "kinetic_energy": "O 91%", "motion": "bends Ta₂O₉ groups"}, {"frequency_cm-1": 436, "symmetry": "E2g", "relative_intensity": null, "raman_active": true, "kinetic_energy": "O 100%", "motion": "bends Ta₂O₉ groups"}, {"frequency_cm-1": 436, "symmetry": "E1u (⊥ c)", "relative_intensity": 6, "raman_active": false, "kinetic_energy": "O 100%", "motion": "bends Ta₂O₉ groups"}, {"frequency_cm-1": 447, "symmetry": "E1g", "relative_intensity": null, "raman_active": true, "kinetic_energy": "O 100%", "motion": "stretches Ta–O antisymmetrically"}, {"frequency_cm-1": 447, "symmetry": "E2u", "relative_intensity": null, "raman_active": false, "kinetic_energy": "O 100%", "motion": "stretches Ta–O antisymmetrically"}, {"frequency_cm-1": 556, "symmetry": "A2u (∥ c)", "relative_intensity": 28, "raman_active": false, "kinetic_energy": "O 91%", "motion": "stretches Ta–O"}, {"frequency_cm-1": 563, "symmetry": "A1g", "relative_intensity": null, "raman_active": true, "kinetic_energy": "O 98%", "motion": "stretches Ta–O symmetrically"}, {"frequency_cm-1": 563, "symmetry": "B2u", "relative_intensity": null, "raman_active": false, "kinetic_energy": "O 98%", "motion": "stretches Ta–O symmetrically"}, {"frequency_cm-1": 606, "symmetry": "B1g", "relative_intensity": null, "raman_active": false, "kinetic_energy": "O 92%", "motion": "stretches Ta–O"}, {"frequency_cm-1": 644, "symmetry": "E1u (⊥ c)", "relative_intensity": 100, "raman_active": false, "kinetic_energy": "O 93%", "motion": "stretches Ta–O antisymmetrically"}, {"frequency_cm-1": 644, "symmetry": "E2g", "relative_intensity": null, "raman_active": true, "kinetic_energy": "O 93%", "motion": "stretches Ta–O antisymmetrically"}, {"frequency_cm-1": 644, "symmetry": "E2u", "relative_intensity": null, "raman_active": false, "kinetic_energy": "O 94%", "motion": "stretches Ta–O antisymmetrically"}, {"frequency_cm-1": 644, "symmetry": "E1g", "relative_intensity": null, "raman_active": true, "kinetic_energy": "O 94%", "motion": "stretches Ta–O antisymmetrically"}, {"frequency_cm-1": 803, "symmetry": "A2u (∥ c)", "relative_intensity": 13, "raman_active": false, "kinetic_energy": "O 99%", "motion": "stretches Ta–O symmetrically"}, {"frequency_cm-1": 822, "symmetry": "B1g", "relative_intensity": null, "raman_active": false, "kinetic_energy": "O 98%", "motion": "stretches Ta–O symmetrically"}, {"frequency_cm-1": 832, "symmetry": "A1g", "relative_intensity": null, "raman_active": true, "kinetic_energy": "O 98%", "motion": "stretches Ta–O symmetrically"}, {"frequency_cm-1": 833, "symmetry": "B2u", "relative_intensity": null, "raman_active": false, "kinetic_energy": "O 98%", "motion": "stretches Ta–O symmetrically"}]}}, "structure": {"cell": {"a": 5.966, "c": 24.959}, "sites": [["Ba", "2c", "1/3", "2/3", 0.25], ["Ba", "4f", "1/3", "2/3", 0.0822], ["Ba", "4f", "1/3", "2/3", 0.6725], ["Ta", "4e", 0, 0, 0.1898], ["O", "6h", 0.852, 0.704, 0.25], ["O", "12k", 0.1628, 0.3256, 0.1557], ["Cl", "4f", "1/3", "2/3", 0.5473]], "relaxed_in": "r²SCAN", "starting_structure": "a measured one from the Crystallography Open Database"}, "ground_state": {"method": "r²SCAN", "program": "dft", "energy_above_hull_meV_per_atom": 0, "magnetic_order": "none"}, "notes_on_the_results": {"notes": ["No line or strength counts as a value, since the structure is unstable.", "The Born charges, as means over directions and each element's atoms, are 2.71 for Ba, 4.92 for Ta, −2.31 for O and −1.32 for Cl. A line's dipole needn't follow from the mean Born charges, since their principal values run from 1.72 to 3.61 for Ba, from −3.99 to −1.23 for O and from −1.90 to −1.03 for Cl.", "An imaginary frequency means that in r²SCAN the crystal would distort along that vibration. Moving the atoms along the vibration at 80i cm⁻¹ would lower the space group to P6_3/m."]}, "run_times": {"this_property": ["r²SCAN DFPT Γ-point phonons, permittivity and Born charges with their ground state (36 atoms, 16 k-points, further k-points of its own for the field's response): 2.3 min on 16 vCPUs (AMD EPYC)."]}}